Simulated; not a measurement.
{"formula": "Mg4Ag3In2", "space_group": "C2/m", "property": "relaxed structure and formation energy", "method": {"name": "r²SCAN", "program": "dft", "known_error": "On alloys and other crystals with few anions or none in our tests, it missed measured formation enthalpies by 0.05 eV per atom and volumes by 1.5% on average. Its competing phases and elements may have used any of our builds. Put on one zero, their energies agreed within 0.13 meV per atom in nine of ten, but about one magnetic run in fifty ended in another state."}, "notes": ["The hull is built from a list of measured and predicted phases of these elements, in the same method. Most of those were relaxed by a learned potential and then loosely by DFT, which in a few left the potential's cell as it was.", "In our tests the cohesive energies of 22 transition metals missed by 0.4 eV per atom on average, and a compound carries its elements' errors in proportion.", "The states at the Fermi level are averaged over about 0.1 eV.", "A label such as Mg1 counts that element's sites, in the structure's order.", "The formation energy is relative to hcp Mg, fcc Ag and tetragonal In.", "Our list of phases has no other structure of this formula, so none was compared."], "structure": {"cell": {"a": 9.465, "b": 4.38, "c": 8.934, "beta": 106.65}, "sites": [["Mg", "4i", 0.0209, 0, 0.3403], ["Mg", "4i", 0.3443, 0, 0.1113], ["Ag", "2a", 0, 0, 0], ["Ag", "4i", 0.3436, 0, 0.4442], ["In", "4i", 0.3148, 0, 0.7663]], "relaxed_in": "r²SCAN", "before_relaxation": {"source": "a calculated one from the Alexandria database", "space_group": "P-1", "cell": {"a": 4.468, "b": 5.227, "c": 8.907, "alpha": 76, "beta": 89.9, "gamma": 65.62}, "sites": [["Mg", "2i", 0.0296, 0.9505, 0.3408], ["Mg", "2i", 0.3482, 0.3048, 0.1114], ["Ag", "1a", 0, 0, 0], ["Ag", "2i", 0.3445, 0.3102, 0.4418], ["In", "2i", 0.3071, 0.3779, 0.7651]]}}, "values": {"formation_energy_eV_per_atom": -0.134, "energy_above_hull_meV_per_atom": 43, "cohesive_energy_eV_per_atom": 2.38, "band_gap_eV": 0.0, "states_at_fermi_level_per_eV_per_atom": 0.29, "unenhanced_sommerfeld_coefficient_mJ_per_K2_per_mol_of_atoms": 0.69, "density_g_per_cm3": 6.09, "volume_Å3_per_atom": 19.71, "magnetic_order": "none", "dimensions_of_bonding": 3, "is_polar": false, "nearest_neighbours_Å": {"Ag–Ag": 2.84, "Mg–Ag": 2.93, "Ag–In": 2.97}, "neighbours": {"Mg1": "6 Ag at 2.93 to 3.06 Å, 3 Mg (1 at 2.99 and 2 at 3.13 Å) and 3 In (2 at 2.99 and 1 at 3.04 Å) [cuboctahedron]", "Mg2": "4 Ag (2 at 2.97, 1 at 2.98 and 1 at 3.12 Å), 4 In (1 at 3.01, 2 at 3.03 and 1 at 3.10 Å) and 4 Mg (2 at 3.13 and 2 at 3.15 Å) [cuboctahedron]", "Ag1": "8 Mg (4 at 2.97, 2 at 2.99 and 2 at 3.12 Å) and 4 In at 3.18 Å [cuboctahedron]", "Ag2": "3 Ag (1 at 2.84 and 2 at 3.15 Å), 6 Mg at 2.93 to 3.06 Å and 3 In (1 at 2.97 and 2 at 2.99 Å) [cuboctahedron]", "In": "5 Ag (1 at 2.97, 2 at 2.99 and 2 at 3.18 Å) and 7 Mg at 2.99 to 3.10 Å [cuboctahedron]"}, "lowest_mixture_of_other_formulas": [{"formula": "Mg5Ag6In", "space_group": "Immm", "share_of_atoms": 0.381, "formation_energy_eV_per_atom": -0.198, "structure_is_from": "Alexandria"}, {"formula": "Mg3In4", "space_group": "Cmmm", "share_of_atoms": 0.333, "formation_energy_eV_per_atom": -0.123, "structure_is_by_analogy": true}, {"formula": "MgAg", "space_group": "Pm-3m", "share_of_atoms": 0.286, "formation_energy_eV_per_atom": -0.211, "structure_is_from": "the Materials Project"}], "energy_above_that_mixture_meV_per_atom": 43}, "notes_on_the_results": {"notes": ["DFT reaches this structure both by itself and after a learned potential has taken the relaxation's first steps. No distortion of lower symmetry was looked for, except any that an order of spins or orbitals brings, so the crystal may be unstable against one.", "The crystal's relaxation began in space group P-1 with 9 atoms in the primitive cell, and ended within 0.03 Å of the higher symmetry of space group C2/m.", "No lower state came from starting with parallel or opposed spins."]}, "run_times": {"relaxation_and_ground_state": ["The learned potential PET-MAD, first guess at the structure, which DFT may not use (9 atoms): 12 s on 4 vCPUs (AMD EPYC).", "r²SCAN single point, 4 runs (9 atoms): from 15 s (196 k-points, light settings) to 18 s (60 k-points, spin-polarised) on 4 vCPUs (AMD EPYC), summing to 64 s.", "r²SCAN single point, 8 runs (spin-polarised, light settings): from 9 s (9 atoms, 196 k-points) to 23 s (18 atoms, 96 k-points) on 16 vCPUs (AMD EPYC), summing to 2.1 min.", "r²SCAN relaxation, 3 runs (9 atoms): from 8 s (90 k-points, 4 steps) to 24 s (550 k-points, 4 steps) on 16 vCPUs (AMD EPYC), summing to 50 s.", "r²SCAN single point with band energies (9 atoms, 288 k-points, bands at 658 k-points): 23 s on 16 vCPUs (AMD EPYC).", "Together these used 58 vCPU-minutes."]}}